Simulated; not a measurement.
{"formula": "Hf3Ni5", "space_group": "Cmcm", "property": "optical response and colour of a metal", "method": {"name": "r²SCAN", "program": "dft", "known_error": "In our tests on 21 metals, its reflectance near 633 nm missed the measured one by 4 percentage points in the median, but by 19 to 28 in copper, TiN and AuAl₂, and in an earlier test by 38 in VN."}, "notes": ["The spectrum is that of independent particles, without local fields or spin–orbit coupling. The free electrons' damping isn't calculated, but taken as 0.1 eV. The transitions between bands are smeared by 0.1 eV, and their lifetimes, which would smooth peaks and dips, are left out.", "A reflectance is a flat surface's at normal incidence, and the colour is that of its mirror reflection in daylight. They and ε are means over polarisations. The film is free-standing and has that mean ε, and the sunlight is AM1.5G. The sphere is far smaller than the wavelength, and a value for a range is a mean over photon energy.", "The lowest plasmon is taken as the first energy at which ε₁ rises through zero with an ε₂ under 2, or under 5 if that zero is sharp. The strongest peak of energy loss can lie far higher. Over 8 eV ε₁ often grazes zero, so the plasmon can be many eV wide, and another zero could have counted. Its energy hasn't been tested against measurement."], "structure": {"cell": {"a": 8.202, "b": 6.35, "c": 8.823}, "sites": [["Hf", "4c", 0, 0.1457, 0.25], ["Hf", "8e", 0.2983, 0, 0], ["Ni", "4c", 0, 0.5453, 0.25], ["Ni", "8f", 0, 0.1766, 0.5558], ["Ni", "8g", 0.2158, 0.7942, 0.25]], "relaxed_in": "r²SCAN", "starting_structure": "a calculated one from the Alexandria database"}, "values": {"unscreened_plasma_energy_of_free_electrons_eV": 2.49, "least_unscreened_plasma_energy_over_polarisations_eV": 2.24, "polarisation_of_plasmon_and_onset": "along c", "lowest_plasmon_eV": 15.78, "interband_onset_eV": null, "reflectance_percent": {"450 nm": 55, "550 nm": 58, "633 nm": 59, "650 nm": 60}, "permittivity_at_633_nm": {"ε1": -4.0, "ε2": 23}, "interband_ε2": {"0.5 eV": 87, "0.75 eV": 65, "1 eV": 54, "1.25 eV": 44, "1.5 eV": 32, "2 eV": 22, "3 eV": 14, "5 eV": 8.7}, "plasmonic_quality_−ε1/ε2_at_633_nm": 0.17, "colour_CIELAB": {"L*": 81, "a*": -1, "b*": 3, "C*": 3}, "sunlight_absorbed_by_an_opaque_piece_percent": 38, "daylight_through_a_10_nm_film_percent": 20, "width_of_hyperbolic_range_eV": 0.0, "absorption_of_a_small_sphere_in_water_um2_per_um3": {"400 to 700 nm": 15, "700 to 1350 nm": 4.0}, "mean_interband_ε2_from_800_to_2500_nm": 53}, "ground_state": {"method": "r²SCAN", "program": "dft", "energy_above_hull_meV_per_atom": 40, "magnetic_order": "none"}, "notes_on_the_results": {"notes": ["The free electrons' plasma energy is 2.49 eV (2.2 along a, 2.5 along b and 2.7 along c). The plasmon is given for light polarised along c, where the crystal conducts best. With the transitions between bands, the lowest plasmon lies at 15.78 eV, where that polarisation's ε₁ rises through zero and ε₂, with the free electrons' part, is 1.1.", "For light polarised along c, the ε₂ of the transitions between bands is already over 1 at 0.3 eV, the lowest energy that is looked at, so no onset is given. A clear window, in which it stays under 1 just above the plasmon, is looked for only where the plasmon lies under 5 eV.", "At 633 nm, depending on the polarisation, it reflects 60% along a, 57% along b and 61% along c, a contrast of 4 points.", "The absorption of a small sphere of it in water has no strong, clear peak between 0.5 and 5 eV, but rises to 60 μm² per μm³ by 5 eV. The sphere's plasmon needs ε₁ near −3.5 and a small ε₂.", "From 0.53 eV to 1.01 eV, ε₁ is negative for one polarisation and positive for another, and that is the widest of several such stretches. But to count as hyperbolic it has to be larger in size than ε₂ in both, and no such range is 0.05 eV wide. Within that stretch it comes nearest at 0.64 eV, where ε is 2.0 + 73i along a, 13 + 62i along b and −14 + 66i along c."]}, "run_times": {"this_property": ["r²SCAN single point with independent-particle optics (16 atoms, 288 k-points, 144-point k-mesh for the optics, 321 bands, k·p interpolation between the k-points): 61 s on 16 vCPUs (AMD EPYC)."]}}